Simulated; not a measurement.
{"formula": "Fe2MnAl", "space_group": "I4mm", "property": "barrier to an atom's migration", "of": {"atom": "Fe", "mechanism": "interstitial", "path": "the easiest"}, "method": {"name": "r²SCAN in a supercell, on paths from nudged elastic bands in the learned potential PET-OMat", "program": "The DFT code, with UPET 0.3.1 and ASE 3.30 for the paths"}, "notes": ["Those differ slightly, which adds to the error of any difference between the runs, and can by itself fail a check.", "The barrier is the least energy, above the lowest form of one isolated interstitial, at which the hops that were found join into an endless path. The energy to make the interstitial, its binding to other defects, and zero-point motion are left out.", "The supercell has 64 atoms and repeats every 10.2 Å, with the crystal's lattice held. The interstitial is neutral, since the crystal is a metal.", "The potential's own figures and the hops' lengths come from structures that the learned potential PET-OMat relaxed and DFT didn't. The potential was trained on PBE.", "The search follows a limited number of forms and hops, and can miss a lower path.", "Fixed settings of the search for hops, unless a run says otherwise: BFGS relaxes the defect's forms to 0.015 eV/Å or for 150 steps, whichever comes first. Each hop is first relaxed halfway along, in up to 5 of the roomiest ways past the atoms in between. Only hops that may bear on a barrier, and a few more, get a band, by one of those ways. Another way gets one only if its middle lies below that band's top, so a lower way can be missed. A band starts with 5 to 9 images between its ends, and has springs of 1 eV/Å² and the improved tangent. FIRE moves it to 0.3 eV/Å or for 25 steps, and then, with its top image climbing and looser limits for the others, to 0.04 eV/Å or for 80 steps. A band that passes a resting place is split there. A top image that hasn't settled is then moved on its own, by BFGS. A hop is given up if its ends relax to other places, if over 0.12 eV/Å is left on its top image, or if an atom jumps over 2.2 Å between images. In a larger cell BFGS relaxes each form and saddle to 0.01 eV/Å or for 110 steps, with a saddle kept from moving along its band. Any band still running 120 minutes into the search is stopped, and so is any relaxation at 180 minutes.", "Fixed settings of DFT's correction of a hop: it takes up to 10 quasi-Newton steps, which start from the potential's force constants and move no atom over 0.2 Å. They end once the next is predicted to change the energy by under 0.02 eV, or 0.06 after the last that is allowed, and that change is added. A saddle whose first forces reach 0.15 eV/Å (rms) is also tested by a step off it, if any step is left.", "The remaining notes are on the crystal's structure and ground state.", "r²SCAN puts the magnetic metals Cr, Fe and Co too low in energy beside many of their compounds, so one that has been made can seem unstable, most of all where that element is among its competing phases.", "A non-collinear magnetic order, of which none was calculated, may be lower.", "r²SCAN can give a metal moments that are too large, or that the real one lacks, and can choose the wrong order."], "caution": "Some of these results are doubtful; see the notes after them.", "structure": {"cell": {"a": 3.622, "c": 7.718}, "sites": [["Fe", "4b", 0, 0.5, 0], ["Mn", "2a", 0, 0, 0.2472], ["Al", "2a", 0, 0, 0.7485]], "relaxed_in": "r²SCAN", "starting_structure": "a calculated one from the Materials Project"}, "values": {"barrier_eV": 0.63, "path_crosses_the_crystal": "in the ab plane", "hops_calculated_in_DFT": [{"between": "form A and form A", "atoms_move_by_Å": [2.06, 2.05], "saddle_above_the_lowest_form_eV": 0.63}, {"between": "form B and form B", "atoms_move_by_Å": [2.05, 2.05], "saddle_above_the_lowest_form_eV": 0.74}], "energy_above_the_lowest_form_eV": {"form A": 0.0, "form B": 0.14}, "neighbours_of_the_atom_that_moves_farthest": {"at_the_limiting_saddle": "3 Fe at 2.09 to 2.26 Å, 3 Al at 2.31 to 2.69 Å and 3 Mn at 2.40 to 2.55 Å", "nearest_other_atom_there": "Fe at 2.86 Å"}, "by_the_learned_potential_alone": {"barrier_without_size_correction_eV": 0.86, "energies_along_the_limiting_hop_without_size_correction_eV": [0.0, 0.17, 0.65, 0.86, 0.81, 0.86, 0.67, 0.17, 0.0], "limiting_hop_bows_by_Å": 0.3}}, "ground_state": {"method": "r²SCAN", "program": "dft", "energy_above_hull_meV_per_atom": 85, "magnetic_order": "antiferromagnetic"}, "notes_on_the_results": {"notes": ["As the potential relaxes it in this supercell, without DFT, the interstitial can rest in several forms. Form A is at (0.00, 0.00, 0.37), with 1 Mn at 2.01 Å and 4 Fe at 2.25 Å (1 atom of Mn has moved 1.1 Å). Form B, which is as low, is at (0.00, 0.00, 0.12), with 1 Mn at 2.01 Å and 4 Fe at 2.25 Å (1 atom of Mn has moved 1.1 Å).", "The barrier isn't corrected for the strain between the defect and its periodic copies, which is often worth 0.1 eV. The potential's correction, from a cell of 320 atoms (15.4 Å), wasn't applied, since the potential misses r²SCAN's energy for a form or saddle here by over 0.2 eV.", "In the potential, and before any correction for the cell's size, the limiting hop has a resting place on the way, 0.06 eV below the saddle.", "The supercell's net moment is 5.4 μB with the interstitial at rest, and 2.0 at the saddle, where the moving Fe has 1.8. Each was started from one pattern of spins, and other states of the spins or orbitals, which weren't searched, could shift the barrier. Hops that differ only in the spins of their two sites count as one, so another of them may be lower.", "On the potential's interstitial and saddle, r²SCAN found forces of 0.22 eV/Å (rms). Relaxing them in r²SCAN moved atoms by up to 0.20 Å. That took 1 step for the interstitial and 3 steps for the saddle.", "Of 10 candidate hops, the potential has a finished band for 9. With no correction for the cell's size, it has the limiting hop's top at 0.86 eV. The lowest hops that this calculation left to the potential are one from form A to form B, in which 2 atoms move together, by 2.05 and 2.05 Å, with its top at 1.48 eV; one from form A to form B, of 1.92 Å along c, at 2.11 eV. Those with no finished band include one from form A to form B, of 4.10 Å in the ac plane, whose roughly relaxed middle lies at 2.51 eV.", "No barrier is given for all three directions, since the search in the learned potential failed to reach the saddle of a hop that may decide the barrier.", "For such a defect a potential can be much farther from DFT than for a simple ion in a salt. To the potential this lattice is stretched, with a mean tension of 4.6 GPa, which can shift its own values. PET-OMat takes no spins as input, and learned mostly from parallel ones.", "In the supercell the potential has 0.86 eV for the saddle that limits its own easiest path, and on the same structures, with no atom moved, a second potential, MACE-MPA-0, has 0.42 eV.", "The remaining notes are on the crystal's structure and ground state.", "The crystal's structure is within 0.1 Å of space group I4/mmm.", "The crystal's relaxation began in space group Fm-3m with 4 atoms in the primitive cell, and didn't keep that symmetry.", "Another structure of this formula, one from the Materials Project in space group F-43m, lies 71 meV per atom below the crystal."]}, "run_times": {"this_property": ["The learned potential PET-OMat, relaxations and nudged elastic bands for an interstitial's hops, then single points of the smaller cell in MACE-MPA-0 (65 atoms, at least 9 paths, minima and saddles relaxed again with 321 atoms): 26 min on 16 vCPUs (AMD EPYC).", "The learned potential PET-OMat, finite-difference Hessian to precondition DFT's steps, 4 runs (65 atoms): 28 to 32 s each on 4 vCPUs (Intel Xeon), summing to 2.0 min.", "r²SCAN single point, 13 runs (65 atoms, 75 k-points, spin-polarised): 2.4 to 8.8 min each on 16 vCPUs (AMD EPYC), summing to 47 min.", "r²SCAN single point, with its SCF unconverged, 3 runs (65 atoms, 75 k-points, spin-polarised): 29 to 76 min each on 16 vCPUs (AMD EPYC), summing to 2.3 h.", "r²SCAN single point, 3 runs (65 atoms, 75 k-points, spin-polarised): 17 min to 2.2 h each on 32 vCPUs, summing to 3.6 h.", "r²SCAN single point (65 atoms, 75 k-points, spin-polarised): 58 min on 16 vCPUs (AMD EPYC).", "Together these used 185 vCPU-hours."]}}